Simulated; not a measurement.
{"formula": "HfRuIrAl", "space_group": "F-43m", "property": "Seebeck coefficient against doping and temperature", "of": {"carriers": "holes"}, "method": {"name": "Boltzmann equation at a constant relaxation time, on r²SCAN's bands with spin–orbit coupling", "program": "The DFT code and BoltzTraP2 26.3.1", "known_error": "In our tests on six undoped semimetals at 300 K, it had the wrong sign in four, and missed the measured coefficients by 9 to 177 μV/K. In later tests with the DFT code on ScAs and WSi₂, whose bands overlap by over 1 eV, it had the right signs, and missed their small coefficients by up to 7 μV/K. In our tests on 18 doped crystals with gaps under 1 eV in r²SCAN, it missed 76 measured coefficients by 24 μV/K in the median, and nine in ten by under 100."}, "notes": ["BoltzTraP2 interpolated the bands from 249 k-points that symmetry leaves distinct, and misses further points near the edges by about 3 meV.", "In an intermetallic compound of a transition metal, HSE06 can make the gap far too wide.", "Each mass is that of one parabolic band with as many holes and the same conductivity or Seebeck coefficient. Those are of the holes alone, and count the undoped crystal's own among them.", "While one sign of carrier conducts, the coefficient depends on how the relaxation time changes with energy, and not on its length. The second set of values has scattering in proportion to the density of states, which in doped crystals missed measurements by more, nearly always falling short, and sometimes had the wrong sign.", "Doping only moves the Fermi level in the static crystal's bands, which is crude at 10²¹ per cm³. Phonon drag and polarons are left out, and whether the crystal can be so doped or so heated isn't calculated.", "The remaining notes are on the crystal's structure and ground state.", "The ground state's two gaps alone don't show whether spin–orbit coupling has inverted the bands.", "In an intermetallic compound, boride, carbide or silicide of a transition metal, the gap in r²SCAN can be too wide as well as too narrow."], "caution": "Some of these results are doubtful; see the notes after them.", "values": {"net_doping_per_cm3": [1e+18, 1e+19, 1e+20, 1e+21], "seebeck_coefficient_microvolt_per_K": {"300 K": [18, 106, 54, null], "600 K": [-24, 12, 96, null], "900 K": [-18, -4, 90, null]}, "seebeck_coefficient_with_scattering_by_density_of_states_microvolt_per_K": {"300 K": [130, 75, 19, null], "600 K": [87, 81, 39, null], "900 K": [78, 76, 57, null]}, "conductivity_over_relaxation_time_1e18_per_ohm_m_s": {"300 K": [1.2, 2.1, 12, null], "600 K": [4.9, 5.1, 12, null], "900 K": [10, 10, 14, null]}, "undoped_seebeck_coefficient_microvolt_per_K": {"300 K": -6, "600 K": -28, "900 K": -20}, "undoped_seebeck_coefficient_with_scattering_by_density_of_states_microvolt_per_K": {"300 K": 136, "600 K": 88, "900 K": 78}, "undoped_conductivity_over_relaxation_time_1e18_per_ohm_m_s": {"300 K": 1.1, "600 K": 4.9, "900 K": 10}, "undoped_carriers_of_each_sign_per_cm3": {"300 K": 3.9e+18, "600 K": 2.2e+19, "900 K": 5.5e+19}, "fermi_level_below_the_valence_band_top_eV": {"300 K": [0.02, 0.05, 0.22, null], "600 K": [0.06, 0.07, 0.2, null], "900 K": [0.1, 0.11, 0.19, null]}, "conductivity_mass_in_electron_masses": {"300 K": [0.14, 0.15, 0.24, null], "600 K": [0.2, 0.2, 0.24, null], "900 K": [0.24, 0.24, 0.26, null]}, "seebeck_mass_in_electron_masses": {"300 K": [0.25, 0.25, 0.39, null], "600 K": [0.32, 0.32, 0.41, null], "900 K": [0.4, 0.4, 0.45, null]}, "highest_power_factor_over_relaxation_time_1e10_W_per_m_K2_s": {"300 K": 3.7, "600 K": 15, "900 K": 35}, "doping_at_that_power_factor_per_cm3": {"300 K": 4e+20, "600 K": 6e+20, "900 K": 6e+20}, "seebeck_coefficient_at_that_power_factor_microvolt_per_K": {"300 K": 31, "600 K": 54, "900 K": 81}, "with_a_coefficient_of_at_least_100_microvolt_per_K": {"highest_power_factor_over_relaxation_time_1e10_W_per_m_K2_s": {"300 K": 2.9, "900 K": 27}, "doping_at_that_power_factor_per_cm3": {"300 K": 2e+19, "900 K": 3e+20}, "seebeck_coefficient_at_that_power_factor_microvolt_per_K": {"300 K": 101, "900 K": 100}}, "gap_of_these_bands_eV": 0.07}, "structure": {"cell": {"a": 6.249}, "sites": [["Hf", "4a", 0, 0, 0], ["Ru", "4c", 0.25, 0.25, 0.25], ["Ir", "4d", 0.75, 0.75, 0.75], ["Al", "4b", 0.5, 0.5, 0.5]], "relaxed_in": "r²SCAN", "starting_structure": "a calculated one from the Alexandria database"}, "ground_state": {"method": "r²SCAN", "program": "dft", "energy_above_hull_meV_per_atom": 0, "magnetic_order": "none"}, "notes_on_the_results": {"notes": ["The undoped crystal's own electrons and holes change the coefficient by 10 μV/K or more up to 10¹⁹ per cm³ at 300 K, up to 10¹⁹ at 600 K and up to 10²⁰ at 900 K, and the second set's often at heavier doping and lower temperature too. Those values, of which some even have their sign reversed, hang on the gap, and on giving electrons and holes the same relaxation time. HSE06 gives these bands a gap of 0.49 eV.", "The bands have a gap of 0.07 eV, against a gap of 0.16 eV without spin–orbit coupling. A narrow gap or an overlap can change much with the method, and these results with it.", "Within 0.3 eV of their top, the valence bands have maxima at a point near k = (0.03, 0, 0) (6 valleys, in one spin–orbit branch) and at a point near k = (0.02, 0.02, 0) (one valley, in one spin–orbit branch, 0.01 eV lower). Here k is in the reciprocal axes of the conventional cell. Valleys with a barrier of under 15 meV between them count as one. Where the coupling parts the spins, a valley that is named for a point may lie beside it.", "The undoped values hang on the gap, and the coefficient above all on the assumption that electrons and holes have the same relaxation time. At 300, 600 and 900 K the two sets disagree even in its sign, so the bands alone don't settle it.", "A null Seebeck coefficient at one doping is where the Fermi level would lie over 0.5 eV beyond the gap, which wasn't calculated.", "The highest power factor is sought among the dopings of 10¹⁷ to 10²¹ per cm³ that give the coefficient the carriers' own sign, and leave the Fermi level within 0.5 eV of the gap. At 600 and 900 K it is still rising at one of those limits. At 300, 600 and 900 K its coefficient is under 100 μV/K in size, so the carriers' own conduction of heat would leave a poor thermoelectric."]}, "run_times": {"this_property": ["r²SCAN+SOC single point with band energies, 4 runs (4 atoms, 7×7×7 k-mesh): from 19 s (bands at 35 k-points) to 30 s (bands at 100 k-points) on 4 vCPUs (Intel Xeon), summing to 1.7 min.", "BoltzTraP2, band interpolation and Boltzmann transport (4 atoms, 12 bands, 249 irreducible k-points): 29 s on 4 vCPUs (AMD EPYC).", "BoltzTraP2, band interpolation and search for valleys (4 atoms, 12 bands, 249 irreducible k-points): 41 s on 4 vCPUs (AMD EPYC).", "Together these used 11 vCPU-minutes."]}}